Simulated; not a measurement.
{"formula": "YMnTeO6", "space_group": "C2/c", "property": "magnetic ordering temperature, exchange couplings and magnons", "method": {"name": "r²SCAN+U (U = 1.7 eV on Mn) fit to collinear orders' energies, with a classical Monte Carlo", "program": "The DFT code and UppASD 6.0.2", "known_error": "On oxides and fluorides with a U it was mostly too low, and came within a quarter of the measured ordering temperature for 7 of 9 in our first test but only 1 of 11 in a second, where it gave 0.1 to 2 times the measured one, and it was far too high for a ferromagnetic iodide."}, "notes": ["The couplings are from the energies of collinear orders, with the relaxed crystal held. 15 runs were made, in cells of up to 72 atoms. The k-meshes have 12 to 24 points.", "The Curie–Weiss temperature is much rougher than an ordering temperature, and can have the wrong sign where couplings compete.", "A coupling's neighbours are the number of such pairs that an atom of its first site has, on average.", "With the same couplings, quantum spins S would have mean-field and Curie–Weiss temperatures (S + 1)/S times as large as these classical ones.", "With a U the couplings and magnons may still be too strong. Classical spins order too low, which can hide that in the temperature.", "The values leave out spin–orbit coupling.", "The remaining notes are on the crystal's structure and ground state.", "In our tests on oxides, the gap in r²SCAN with a U missed measured ones by 0.5 eV on average, and was about as often too wide as too narrow.", "r²SCAN+U can choose the wrong magnetic order, or give one to a crystal that really has none.", "With a U, an order of the d orbitals can distort a crystal far more than it really does."], "values": {"neel_temperature_K": 3.7, "mean_field_temperature_K": 7.1, "curie_weiss_temperature_K": 1.4, "model_keeps_the_order": true, "magnon_bandwidth_meV": null, "mean_spins_with_what_they_induce_μB": {"Mn": 4.0}, "chief_couplings": [{"pair": "Mn–Mn", "distance_Å": 5.1, "neighbours": 4, "spins": "opposed", "J_meV": -0.19}, {"pair": "Mn–Mn", "distance_Å": 5.28, "neighbours": 2, "spins": "parallel", "J_meV": 0.5}, {"pair": "Mn–Mn", "distance_Å": 5.64, "neighbours": 2, "spins": "parallel", "J_meV": 0.05}, {"pair": "Mn–Mn", "distance_Å": 5.7, "neighbours": 2, "spins": "opposed", "J_meV": 0.04}, {"pair": "Mn–Mn", "distance_Å": 7.53, "neighbours": 2, "spins": "opposed", "J_meV": 0.08}, {"pair": "Mn–Mn", "distance_Å": 7.69, "neighbours": 2, "spins": "opposed", "J_meV": -0.1}]}, "structure": {"cell": {"a": 5.283, "b": 8.736, "c": 9.715, "beta": 91.46}, "sites": [["Y", "4a", 0, 0, 0], ["Mn", "4e", 0, 0.3294, 0.25], ["Te", "4e", 0, 0.6665, 0.25], ["O", "8f", 0.1361, 0.4978, 0.3592], ["O", "8f", 0.1565, 0.1881, 0.8679], ["O", "8f", 0.1889, 0.1737, 0.3541]], "relaxed_in": "r²SCAN+U (U = 1.7 eV on Mn)", "starting_structure": "a calculated one from the Open Quantum Materials Database"}, "ground_state": {"method": "r²SCAN+U", "program": "dft", "energy_above_hull_meV_per_atom": 0, "magnetic_order": "antiferromagnetic"}, "notes_on_the_results": {"notes": ["They are fitted to E = −Σ J e·e over pairs of unit vectors, so a positive J favours parallel spins. There are 7 couplings, out to 7.7 Å, which take in those of longer bonds. Of the couplings, 1 is too small to tell from none, and taken as none. The fit misses the energies by 0.02 meV per spin, where those energies span 1.6 meV per spin.", "All of one atom's couplings add up to: Mn +1.83 meV. In such a sum each counts as positive where it favours this order. In the model, parallel spins lie 0.73 meV per spin above this order, with the structure held.", "Cooled in UppASD, the model ends in a spiral or canted state, under 0.01 meV per spin below this order. That gain is only 0.3% of the cooled state's energy. In that state the Mn–Mn pairs at 7.53 Å that are opposed in this order have a mean cosine of −0.45, and the Mn–Mn pairs at 7.69 Å that are opposed in this order have a mean cosine of −0.83. That is so near to this order that it counts as the same.", "Since this order isn't stable in the model, it has no magnons.", "The remaining notes are on the crystal's structure and ground state.", "The crystal's relaxation began in space group P-31c with 18 atoms in the primitive cell, and didn't keep that symmetry."]}, "run_times": {"this_property": ["r²SCAN+U single point, 15 runs (spin-polarised): from 17 s (36 atoms, 24 k-points) to 41 s (72 atoms, 12 k-points) on 16 vCPUs (AMD EPYC), summing to 7.8 min.", "UppASD, classical Heisenberg Monte Carlo temperature scan with the model's ground state (4 spins and 28 couplings per cell, supercells of some thousands of spins): 37 s on 16 vCPUs (AMD EPYC).", "Together these used 2.2 vCPU-hours."]}}